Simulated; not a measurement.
{"formula": "C12H14AgF6N6Sb", "space_group": "C2/c", "property": "orbital make-up of the electronic states", "method": {"name": "r²SCAN+rVV10, with Löwdin's projections of the states", "program": "our DFT code", "known_error": "In our tests on 61 crystals, our DFT code and VASP agreed within 0.05 eV on a centre and 1 point on a share nine times in ten, but another choice of orbitals often changes a share by 10 to 60% of itself, and typically moves a centre by 0.1 eV, or by 0.3 for an early metal's d and 0.7 for a metal's p."}, "notes": ["Our DFT code projects the states on free atoms' orbitals, made orthogonal by Löwdin's method, and our own script averages over energy, so counts and shares are approximate.", "A shell's centre is the mean energy of the middle 80% of its filled states, over all its element's atoms, and its marks are the means around their 10% and 90% points. Its count includes its share of the bonds, so a formally empty shell has one too.", "What a shell has below the lowest energy that is counted, as in the 2s bands of N, O and F, is left out, so its count can be short.", "Energies are from the valence-band top, and states are counted down to −12 eV, or −17 for Sb 5s. A shell may have gaps between its marks, so its centre is a mean and needn't be a level. Weight in a distant band can pull a mark far out, and the centre too.", "The shares of the highest filled and the lowest empty state are means over any states that are degenerate with them. Those within 0.3 eV can differ, since a flatter band nearby can outweigh that state.", "The rest of the states lies in shells that aren't named, such as most elements' outer s, or in no orbital, as between the atoms. Most metals' empty p shells aren't projected on, so their neighbours' counts and shares take in part of that weight.", "These states are calculated without spin–orbit coupling, which would split Sb 5p.", "The remaining notes are on the crystal's structure and ground state.", "r²SCAN+rVV10 puts Cu's and Ag's filled d levels too high, so such a compound's gap is typically 0.6 to 1.1 eV too narrow, and can close."], "values": {"filled_shells": {"Ag 4d": {"electrons_per_atom": 9.8, "centre_eV": -2.82, "lower_mark_eV": -4.4, "upper_mark_eV": -1.8}, "Sb 5s": {"electrons_per_atom": 0.6, "centre_eV": -10.43, "lower_mark_eV": -10.5, "upper_mark_eV": -10.4}, "Sb 5p": {"electrons_per_atom": 0.8, "centre_eV": -7.31, "lower_mark_eV": -7.5, "upper_mark_eV": -6.2}, "C 2p": {"electrons_per_atom": 2.6, "centre_eV": -5.93, "lower_mark_eV": -9.5, "upper_mark_eV": -2.1}, "N 2p": {"electrons_per_atom": 3.3, "centre_eV": -4.92, "lower_mark_eV": -9.4, "upper_mark_eV": -1.0}, "H 1s": {"electrons_per_atom": 0.7, "centre_eV": -6.19, "lower_mark_eV": -9.8, "upper_mark_eV": -3.6}, "F 2p": {"electrons_per_atom": 5.6, "centre_eV": -5.22, "lower_mark_eV": -7.5, "upper_mark_eV": -4.2}}, "shares_within_0.3_eV_of_the_valence_band_top_percent": {"N 2p": 50, "C 2p": 39, "H 1s": 4, "Ag 4d": 3, "the rest": 4}, "shares_within_0.3_eV_of_the_conduction_band_bottom_percent": {"N 2p": 50, "C 2p": 42, "Sb 5s": 1, "F 2p": 1, "the rest": 5}, "shares_of_the_highest_filled_state_percent": {"N 2p": 49, "C 2p": 39, "H 1s": 4, "Ag 4d": 4, "the rest": 3}, "shares_of_the_lowest_empty_state_percent": {"N 2p": 52, "C 2p": 41, "Sb 5s": 1, "the rest": 6}}, "structure": {"cell": {"a": 15.161, "b": 6.679, "c": 15.936, "beta": 107.02}, "sites": [["Ag", "4c", 0.25, 0.25, 0], ["Sb", "4e", 0, 0.5571, 0.25], ["C", "8f", 0.0418, 0.042, 0.4331], ["C", "8f", 0.0558, 0.1133, 0.0736], ["C", "8f", 0.1505, 0.18, 0.5674], ["C", "8f", 0.1653, 0.3552, 0.5235], ["C", "8f", 0.231, 0.0317, 0.3483], ["C", "8f", 0.2497, 0.2006, 0.3061], ["N", "8f", 0.0971, 0.0251, 0.5246], ["N", "8f", 0.1921, 0.1582, 0.6536], ["N", "8f", 0.2242, 0.4946, 0.5662], ["H", "8f", 0.0376, 0.1072, 0.9042], ["H", "8f", 0.0541, 0.2628, 0.0452], ["H", "8f", 0.0743, 0.1387, 0.3961], ["H", "8f", 0.0971, 0.1173, 0.1419], ["H", "8f", 0.1299, 0.3854, 0.4553], ["H", "8f", 0.1822, 0.0812, 0.815], ["H", "8f", 0.2165, 0.2201, 0.2365], ["F", "4e", 0, 0.2739, 0.25], ["F", "4e", 0, 0.8401, 0.25], ["F", "8f", 0.0349, 0.4483, 0.645], ["F", "8f", 0.1254, 0.4381, 0.82]], "relaxed_in": "r²SCAN+rVV10", "starting_structure": "a measured one from the Crystallography Open Database"}, "ground_state": {"method": "r²SCAN+rVV10", "program": "our DFT code", "energy_above_hull_meV_per_atom": 241, "magnetic_order": "none"}, "notes_on_the_results": {"notes": ["The remaining notes are on the crystal's structure and ground state.", "Its volume ends 5% smaller than in the measured structure from which it began. The calculation leaves out thermal and zero-point expansion."]}, "run_times": {"this_property": ["Our DFT code, r²SCAN+rVV10 single point with density of states (80 atoms, 5×5×5 k-mesh, 10×10×10 k-mesh for the density of states): 9.2 min on 16 vCPUs (AMD EPYC)."]}}